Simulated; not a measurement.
{"formula": "GeO", "space_group": "Pmn2_1", "property": "refractive index and optical absorption", "method": {"name": "r²SCAN+rVV10 by independent particles, moved to HSE06's gap, without excitons, local fields, phonons or spin–orbit coupling", "program": "dft", "known_error": "In our tests on 54 crystals with direct gaps over 1.2 eV, it missed the refractive index measured below the gap by 3% on average, while Abbe numbers were about a quarter too high, and absorption near the edge was often only half the measured."}, "notes": ["Local fields would lower the index and the absorption most for light polarised perpendicular to its layers. In our tests on four layered semiconductors, that index less the one within the layers was 0.2 to 0.6 too high, so a large birefringence may be half the real one, and a small one many times too small or of the wrong sign.", "The onsets share the error of HSE06's gap. In our tests on 31 oxides and halides of Zn, Cd, Ga, In, Ge, Sn or Sb, HSE06's gap was nearly always narrower than the measured one, by 0.55 eV on average.", "The remaining notes are on the crystal's structure and ground state.", "The gap in r²SCAN+rVV10 is typically 20 to 30% too narrow, by our tests."], "caution": "The crystal's structure or ground state is in some doubt; see the notes after the results.", "structure": {"cell": {"a": 2.962, "b": 4.49, "c": 4.608}, "sites": [["Ge", "2a", 0, 0.2353, 0], ["O", "2a", 0, 0.988, 0.3402]], "relaxed_in": "r²SCAN+rVV10", "starting_structure": "a calculated one from the Alexandria database"}, "values": {"refractive_index_at_long_wavelengths": 2.45, "electronic_permittivity": 6.0, "refractive_index_at_589_nm": 2.69, "refractive_index_at_589_nm_by_polarisation": {"along a": 2.75, "along b": 2.46, "along c": 2.85}, "birefringence_at_long_wavelengths": 0.229, "birefringence_at_589_nm": 0.389, "abbe_number": null, "onset_of_direct_absorption_at_1_per_μm_eV": 2.54, "onset_above_band_gap_eV": 0.93, "onset_of_direct_absorption_at_10_per_μm_eV": 3.32, "direct_absorption_at_589_nm_per_μm": 0, "efficiency_of_an_ideal_solar_cell_0.5_μm_thick_by_direct_absorption_percent": 6.6}, "measured": ["Measured on GeO (amorphous): refractive index 1.78."], "ground_state": {"method": "r²SCAN+rVV10", "program": "dft", "energy_above_hull_meV_per_atom": 212, "magnetic_order": "none"}, "notes_on_the_results": {"notes": ["Every transition is moved up by 0.46 eV, which makes the least direct gap 2.54 eV, as in HSE06. The band gap in HSE06 is 1.62 eV, and without phonons nothing is absorbed between the two.", "The transition across r²SCAN+rVV10's least direct gap, at Γ, is allowed: its Kane energy 2|p|²/m is 4.30 eV, as a mean over polarisations (0.00 along a, 0.00 along b and 13 along c).", "Some polarisation reaches 1 per μm at 2.54 eV, and at 3.31 eV all of them do, a spread of 0.77 eV. By axis, it is first reached at 3.31 eV along a, 2.69 eV along b and 2.54 eV along c.", "Up to 10 eV, the mean ε₂, smoothed, has peaks of 9.2 at 3.8 eV and 4.2 at 8.3 eV.", "The mean index rises by 0.3599 from 656 to 486 nm, for an Abbe number of 4.7, which doesn't count, since the crystal absorbs at or near those wavelengths.", "Sunlight (AM1.5G) offers 24.9 mA/cm² above the band gap of 1.62 eV, of which a film 500 nm thick on a mirror, with no reflection at its front, absorbs 5.6 by direct transitions. With only the radiative loss of a perfect absorber with that gap, a film's efficiency would be 6.6%. With so indirect a gap a real film also absorbs with a phonon's help, as silicon does, and could be far more efficient.", "The remaining notes are on the crystal's structure and ground state.", "Another structure of this formula, one built by analogy with a form of PbO, in space group Pca2_1, lies 42 meV per atom below the crystal."]}, "run_times": {"this_property": ["HSE06 single point with band energies (4 atoms, 250 k-points, bands at 4 k-points): 26 s on 16 vCPUs (Intel Xeon).", "r²SCAN+rVV10 single point with independent-particle optics, 2 runs (4 atoms, 240 k-points): 9 s (1 k-point for the optics, 7 empty bands) and 42 s (14 empty bands) on 4 vCPUs (AMD EPYC).", "Together these used 10 vCPU-minutes."]}}